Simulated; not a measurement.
{"formula": "Rb2LiLuSb2", "space_group": "Ibam", "property": "refractive index and optical absorption", "method": {"name": "r²SCAN+rVV10 by independent particles, moved to HSE06's gap, without excitons, local fields, phonons or spin–orbit coupling", "program": "dft", "known_error": "In our tests on 54 crystals with direct gaps over 1.2 eV, it missed the refractive index measured below the gap by 3% on average, while Abbe numbers were about a quarter too high, and absorption near the edge was often only half the measured."}, "notes": ["If p, d or f levels of Sb form a band edge, spin–orbit coupling mixes them, which can brighten a weak or forbidden transition, though not one that parity forbids, and can shrink the spread between polarisations.", "The onsets share the error of HSE06's gap. In our tests on 150 semiconductors to which it gave 1 to 4 eV, HSE06 missed the measured gap by 0.3 eV on average, and was up to about 1 eV too narrow in ionic ones.", "Coordinates of k are in the reciprocal axes of the conventional cell.", "The remaining notes are on the crystal's structure and ground state.", "The gap in r²SCAN+rVV10 is typically 20 to 30% too narrow, by our tests."], "caution": "Some of these results are doubtful; see the notes after them.", "values": {"refractive_index_at_long_wavelengths": 2.52, "electronic_permittivity": 6.37, "refractive_index_at_589_nm": 2.99, "refractive_index_at_589_nm_by_polarisation": {"along a": 2.94, "along b": 2.8, "along c": 3.22}, "birefringence_at_long_wavelengths": 0.16, "birefringence_at_589_nm": 0.419, "abbe_number": null, "onset_of_direct_absorption_at_1_per_μm_eV": 2.33, "onset_above_band_gap_eV": 0.61, "onset_of_direct_absorption_at_10_per_μm_eV": 2.48, "direct_absorption_at_589_nm_per_μm": 0.4, "efficiency_of_an_ideal_solar_cell_0.5_μm_thick_by_direct_absorption_percent": 16.2}, "structure": {"cell": {"a": 7.152, "b": 16.496, "c": 7.215}, "sites": [["Rb", "8j", 0.2216, 0.1774, 0], ["Li", "4a", 0, 0, 0.25], ["Lu", "4b", 0.5, 0, 0.25], ["Sb", "8j", 0.2434, 0.4056, 0]], "relaxed_in": "r²SCAN+rVV10", "starting_structure": "a guess, made by putting other elements into another crystal's structure, and relaxing or resizing it with learned potentials"}, "ground_state": {"method": "r²SCAN+rVV10", "program": "dft", "energy_above_hull_meV_per_atom": 0, "magnetic_order": "none"}, "notes_on_the_results": {"notes": ["Every transition is moved up by 0.30 eV, which makes the least direct gap 1.75 eV, as in HSE06. The band gap in HSE06 is 1.72 eV, and without phonons nothing is absorbed between the two.", "The transition across r²SCAN+rVV10's least direct gap, at a point near k = (0.51, 0, 0), is weak: its Kane energy 2|p|²/m is 0.14 eV, as a mean over polarisations (0.00 along a, 0.41 along b and 0.00 along c). The first transition at that point whose mean Kane energy is 1 eV or more lies 0.63 eV higher.", "Direct absorption that is under 1 per μm, but can still matter in a thick piece, begins at the least direct gap of 1.75 eV.", "Some polarisation reaches 1 per μm at 1.78 eV, but from 1.93 to 2.31 eV none does, and only at 2.49 eV do they all. By axis, it is first reached at 2.32 eV along a, 1.78 eV along b and 2.33 eV along c. In between, the strongest absorption falls back to 0.69 per μm, at 2.29 eV.", "Up to 9 eV, the mean ε₂, smoothed by 0.1 eV, has peaks of 9.8 at 4.6 eV and 6.1 at 5.8 eV.", "Light of 589 nm lies above the direct gap, so the index there is the real part of a complex one, which we haven't tested and which can change fast with the wavelength. The mean index rises by 0.6064 from 656 to 486 nm, for an Abbe number of 3.3, which doesn't count, since the crystal absorbs at or near those wavelengths.", "Sunlight (AM1.5G) offers 21.9 mA/cm² above the band gap of 1.72 eV, of which a film 500 nm thick on a mirror, with no reflection at its front, absorbs 12.5. With only the radiative loss of a perfect absorber with that gap, a film's efficiency would be 16.2%.", "A weaker band lies below the main absorption, and the onset at 1 per μm may be either's."]}, "run_times": {"this_property": ["HSE06 single point with band energies (12 atoms, 32 k-points, bands at 4 k-points): 29 s on 16 vCPUs (Intel Xeon).", "r²SCAN+rVV10 single point with independent-particle optics (12 atoms, 36 k-points, 18-point k-mesh for the optics, 159 bands, k·p interpolation between the k-points): 97 s on 4 vCPUs (Intel Xeon).", "r²SCAN+rVV10 single point with independent-particle optics (12 atoms, 36 k-points, 1 k-point for the optics, 31 empty bands): 55 s on 4 vCPUs (Intel Xeon).", "Together these used 18 vCPU-minutes."]}}